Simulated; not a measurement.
{"formula": "Li3RaAs2", "space_group": "C2/m", "property": "spin–orbit splittings at the band edges", "method": {"name": "r²SCAN with spin–orbit coupling", "program": "dft", "known_error": "In our tests on 11 semiconductors with no atom heavier than tellurium, r²SCAN's split-off energies were typically 5% under the measured ones (in Carrier and Wei, arXiv:cond-mat/0403409), while its gaps are usually too narrow, and its spin splittings have had only one test against measurement (Sakano et al., arXiv:1205.3005)."}, "notes": ["The bands, and so the gap, were made self-consistent with spin–orbit coupling, with no atom moved.", "The crystal has an inversion, which with time reversal keeps every level twofold, so no band's spins are split.", "Coordinates of k are in the reciprocal axes of the conventional cell.", "The remaining notes are on the crystal's structure and ground state.", "Nearly all the compounds of Ra from which the hull is built are copies of like elements' compounds, so a missing competing phase is likelier than usual."], "values": {"r²SCAN_gap_without_the_coupling_eV": 0.56, "r²SCAN_gap_with_the_coupling_eV": 0.54, "valence_top_at": "near k = (0.28, 0, −0.45)", "conduction_bottom_at": "near k = (1, 0.49, −0.5)", "valence_spin_splitting_meV": 0, "valence_spin_splitting_coefficient_α_eV_Å": 0, "conduction_spin_splitting_meV": 0, "conduction_spin_splitting_coefficient_α_eV_Å": 0}, "structure": {"cell": {"a": 16.122, "b": 4.53, "c": 8.011, "beta": 113.57}, "sites": [["Li", "4i", 0.0259, 0, 0.3467], ["Li", "4i", 0.3176, 0, 0.55], ["Li", "4i", 0.3993, 0, 0.3154], ["Ra", "4i", 0.1535, 0, 0.085], ["As", "4i", 0.1718, 0, 0.6486], ["As", "4i", 0.4822, 0, 0.8317]], "relaxed_in": "r²SCAN", "starting_structure": "a guess, made by putting other elements into another crystal's structure, with its cell estimated from like compounds, by learned potentials and a fit to DFT's volumes"}, "ground_state": {"method": "r²SCAN", "program": "dft", "energy_above_hull_meV_per_atom": 10, "magnetic_order": "none"}, "notes_on_the_results": {"notes": ["Without the coupling, neither edge is a threefold level that lies clear of the other bands, so no split-off energy is given.", "The remaining notes are on the crystal's structure and ground state.", "At its size, the gap in r²SCAN is typically 20 to 40% too narrow, by our tests, and can be under half the real one."]}, "run_times": {"this_property": ["r²SCAN+SOC single point with band energies (12 atoms, 60 k-points, with a search for the band edges over many further k-points): 6.1 min on 16 vCPUs (Intel Xeon)."]}}